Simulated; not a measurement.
{"formula": "Ni0.25Mg0.75TiO3", "space_group": "R-3", "property": "random alloy", "of": {"alloy": "Ni1-xMgxTiO3", "x": 0.75}, "method": {"name": "r²SCAN+U (U = 2.4 eV on Ni and 1.4 eV on Ti) on a special quasirandom cell of 80 atoms, at 0 K and without the entropy of mixing; the gap is HSE06's without spin–orbit coupling, from that cell's highest filled level to its lowest empty one", "program": "The DFT code, and icet 4.0 for the arrangement", "known_error": "In our tests on 44 magnetic insulators of 3d metals, HSE06 missed the measured gap, mostly an edge of absorption, by 0.7 eV on average, and was usually too wide."}, "notes": ["The gap is that of one small arrangement, whose outermost levels may lie on a few atoms, so it can differ in a larger cell.", "In our tests two codes' mixing energies differed by up to 1.3 meV per atom, which here would be 0.03 eV in the interaction parameter.", "r²SCAN+U can choose the wrong magnetic order for an end member, or give one to a crystal that really has none.", "The cell holds only 4 Ni atoms, so it is a rough stand-in for a random alloy.", "The distances are means over each shared site's 6 nearest atoms.", "The formation energy is relative to hcp Mg, Ni's fitted energy, Ti's fitted energy and O₂'s fitted energy.", "Our list of phases has no other structure of this formula, so none was compared."], "values": {"band_gap_eV": 4.58, "mixing_energy_meV_per_atom": -1.0, "interaction_parameter_eV_per_shared_site": -0.026, "formation_energy_eV_per_atom": -3.06, "net_spin_moment_μB_per_atom": 0.0, "mean_sizes_of_spin_moments_in_atomic_spheres_μB": {"Ni": 1.69}, "density_g_per_cm3": 4.18, "volume_Å3_per_atom": 10.22, "volume_above_vegards_law_percent": 0.0, "mean_nearest_neighbour_distances_Å": {"Ni–O": 2.09, "Mg–O": 2.1}}, "structure": {"cell": {"a": 5.054, "c": 13.865}, "sites": [[{"Ni": 0.25, "Mg": 0.75}, "6c", 0, 0, 0.1464], ["Ti", "6c", 0, 0, 0.3556], ["O", "18f", 0.019, 0.7043, 0.2534]], "relaxed_in": "r²SCAN+U", "starting_structure": "one between the relaxed NiTiO3 and MgTiO3, both begun in the structure of NiTiO3, which is a measured one from the Crystallography Open Database"}, "ground_state": {"method": "r²SCAN+U", "program": "dft", "energy_above_hull_meV_per_atom": 0}, "notes_on_the_results": {"notes": ["The cell's spins were started in the antiferromagnetic order that was found for NiTiO3. No other start was tried, so a lower state may exist, and a real alloy's spins may be disordered. The mixing energy is taken from each end member's own lowest state, which for MgTiO3 has no moments.", "The search for the arrangement kept half of the Mg atoms on the sites of each direction of spin, as a random alloy has them on average.", "The structure is the supercell's average, in NiTiO3's symmetry, and the atoms lie up to 0.05 Å from its sites. A learned potential took the relaxation's first steps, and DFT finished it."]}, "run_times": {"this_property": ["r²SCAN+U single point, 10 runs: from 5 s (10 atoms, 98 k-points, spin-polarised) to 11 s (10 atoms, 432 k-points) on 4 vCPUs, summing to 86 s.", "r²SCAN+U single point, 8 runs (spin-polarised): from 6 s (20 atoms, 64 k-points, light settings) to 6.8 min (80 atoms, 60 k-points) on 16 vCPUs, summing to 7.7 min.", "r²SCAN+U relaxation, 2 runs (10 atoms, 98 k-points): 9 s (6 steps) and 17 s (spin-polarised, 7 steps) on 4 vCPUs.", "r²SCAN+U relaxation (80 atoms, 3×3×3 k-mesh, spin-polarised, 5 steps): 3.2 min on 16 vCPUs (Intel Xeon).", "r²SCAN+U single point with band energies, 3 runs (spin-polarised): from 12 s (20 atoms, 256 k-points, bands at 46 k-points) to 10 min (80 atoms, 60 k-points, bands at 37 k-points) on 16 vCPUs, summing to 15 min.", "r²SCAN+U single point with band energies, 2 runs (20 atoms, 256 k-points, spin-polarised): 3 s (bands at 31 k-points) and 3 s (bands at 30 k-points) on one H100 GPU.", "r²SCAN+U single point with band energies, 3 runs (10 atoms, 432 k-points): from 11 s (bands at 30 k-points) to 14 s (bands at 62 k-points) on 4 vCPUs (AMD EPYC), summing to 39 s.", "The learned potential PET-MAD, first guess at the structure, which DFT may not use (10 atoms): 17 s on 4 vCPUs (AMD EPYC).", "The learned potential PET-OMat, relaxations of the shaken end members, with the choice of their supercell (80 atoms): 30 s on 4 vCPUs (Intel Xeon).", "icet and the learned potential PET-OMat, search for a special quasirandom structure, and its relaxation to start DFT from, 2 runs (80 atoms): 40 to 44 s each on 4 vCPUs (AMD EPYC).", "HSE06 single point with band energies (80 atoms, 8 k-points, bands at 1 k-point, spin-polarised): 3.4 min on 32 vCPUs (Intel Xeon).", "Together these used 9.1 vCPU-hours and 6 s of an H100.", "Its runs, timed or not, include those on its pure end members."]}}